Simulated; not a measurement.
{"formula": "NiVAsO6", "space_group": "P-31c", "property": "altermagnetism and spin splitting", "method": {"name": "r²SCAN+U (U = 2.4 eV on Ni and 1 eV on V)", "program": "dft", "known_error": "Its classing of a given order agreed with a second analysis for all 137 antiferromagnets in our tests, and r²SCAN overstated the largest splitting by 40% in the one metal that we set against photoemission (Yang et al., arXiv:2405.12575)."}, "notes": ["These values belong to the calculated collinear order, which may well not be the real one, and another order would have others.", "In the calculated order, spins are opposed in all of the Ni–Ni pairs at 4.39 Å and in none at 4.83 Å. The real crystal's pattern can be another.", "The remaining notes are on the crystal's structure and ground state.", "In our tests on oxides of divalent Mn or Ni, the gap in r²SCAN with a U was mostly too narrow, by up to 1.8 eV.", "r²SCAN+U can choose the wrong magnetic order, or give one to a crystal that really has none."], "values": {"is_altermagnet": true, "largest_spin_moment_within_a_sphere_μB": 1.74, "wave_type": "g", "mean_splitting_in_the_top_1_eV_of_filled_states_eV": 0.025, "mean_splitting_in_the_bottom_1_eV_of_empty_states_eV": 0.011, "largest_splitting_in_those_filled_states_eV": 0.158, "is_clearly_below_other_sorts_of_order": false, "best_other_order_less_best_altermagnet_meV_per_magnetic_atom": 0.1}, "structure": {"cell": {"a": 4.83, "c": 8.784}, "sites": [["Ni", "2b", 0, 0, 0], ["V", "2c", "1/3", "2/3", 0.25], ["As", "2d", "2/3", "1/3", 0.25], ["O", "12i", 0.007, 0.3633, 0.6356]], "relaxed_in": "r²SCAN+U (U = 2.4 eV on Ni and 1 eV on V)", "starting_structure": "a calculated one from the Alexandria database"}, "ground_state": {"method": "r²SCAN+U", "program": "dft", "energy_above_hull_meV_per_atom": 76, "magnetic_order": "antiferromagnetic"}, "notes_on_the_results": {"notes": ["It is an altermagnet, of g-wave type. No translation or inversion takes one spin's atoms to the other's, but a twofold rotation does. So the two spins' bands are split, with a sign that changes across four surfaces through Γ. Of the orders that were searched, the best that isn't an altermagnet lies within 0.5 meV per Ni of it, which is too close to rank. That compares the best order of each sort on the structure and k-points of the search's rougher runs, and so leaves out what each gains by relaxing. An order that alternates from cell to cell is no altermagnet. For each of the 3 distinct ways to double the cell, the one that is most like this order was also run, with no atom moved from this order's own relaxed structure. The lowest of those, which alternates across the (101) planes, lies 0.8 meV per Ni higher. The energy that is given for the best other order counts the lowest of the doubled cells too.", "The splittings leave out spin–orbit coupling, and are between each band and the same band of the other spin at its k-point. A mean splitting is over a mesh of 1,009 k-points that is skewed to keep off the planes where symmetry allows no splitting. The largest splitting found in the top 1 eV of the filled states is 0.16 eV, between −0.80 and −0.64 eV from the valence top, at a point near k = (0.27, 0.11, 0.14). Bands are paired in order of energy, which understates a splitting where they cross. Here k is in the reciprocal axes of the conventional cell."]}, "run_times": {"this_property": ["r²SCAN+U single point with band energies, 2 runs (18 atoms, 320 k-points, bands at 252 k-points, spin-polarised): 28 to 33 s each on 16 vCPUs (AMD EPYC).", "r²SCAN+U single point, 4 runs (spin-polarised): from 9 s (18 atoms, 144 k-points) to 52 s (36 atoms, 72 k-points) on 16 vCPUs (AMD EPYC), summing to 1.8 min.", "Together these used 46 vCPU-minutes."]}}